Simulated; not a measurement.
{"material": "HfO2 with Be on 9.38% of the cation sites and compensating vacancies on 4.69% of the O sites, stress-free", "series": ["HfO2 with 3 X on cation sites and 3 anion vacancies, in a cell of 32 formula units, stress-free: the element X changes", "Fluorite oxides with 3 Be on cation sites and 3 anion vacancies, in a cell of 32 formula units, stress-free: the host changes", "HfO2 with n Be on cation sites and n anion vacancies, in a cell of 32 formula units, stress-free: the number n changes"], "method": "Plane-wave PAW DFT in our DFT code, with static nuclei, in a neutral periodic cell of 32 formula units, Hf29Be3O61. Structures were searched with the learned potential PET-MAD, which also proposed the steps, and relaxed on r²SCAN+rVV10's forces at the k-point (¼, ¼, ¼). Values in r²SCAN, PBEsol and LDA are each relaxed again in that functional, on its own lattice, and HSE06's are single points on the r²SCAN+rVV10 structures. Energies, gaps and charges are taken on four k-points that include Γ, after a search for lower electronic states, which also tries spin in the main method, and in the others if the gap is narrow. A gap is between the last filled and the first empty level there, a defect's included. The smooth cutoff is centred at 570 eV, or 510 eV in HSE06. The cell's edges are free and its angles held. The polar phase's long axis is a, its polar and spacer layers alternate along b, and its polar axis is c. Space groups are those of the pure oxides. The starting state was tested for a plateau by relaxing its atoms further, towards 0.001 eV/Å, and then its cell if they moved, and any fall of over 0.5 meV per formula unit was kept. The reversed states and any minimum on a route weren't tested so. The cations are in one fixed quasi-random arrangement. Coordinations are Hoppe's effective ones, with their weighted bond lengths. The dopants' and vacancies' sites aren't searched again in the reversed state, so it can differ in energy. Uniform reversal is a climbing elastic band on which the rows of anions along c are held in step, as is the ions' net shift along a and b. The atoms are otherwise free. A barrier is its top over the starting state. That top wasn't tested for a second unstable direction, so a lower way may lie beside it. The polarisation is half the charge that a reversal moves along c, by Berry phases. Those phases, and the images' and the reversed state's energies, are at (¼, ¼, ¼). The steepest slope is the field along c at which the band's own path would run downhill throughout. Nothing is relaxed in a field, so it only estimates the intrinsic coercive field. Real films switch by nuclei and moving walls, at lower fields. The free path holds no atoms, and its barrier depends on the cell's size. It was searched with PET-MAD, on which its way between the saddles rests. The other methods have only the saddle that is highest in the main one.", "known_errors": ["The checks against measurements give mean differences, for r²SCAN+rVV10 unless another method is named. Our marks were set beforehand. A value's is in brackets, and changes between compositions or stresses have to be within 50% of their size, with 80% going the right way.", "The polarisation by the tetragonal route, against spontaneous ones inferred from Y-doped HfO2 films: 12% off on 3 values (mark 20%). This met our marks.", "That polarisation, against √3 times the remanent one of (111) HfO2 films with Ce, Y or Zr: 2.1 times as large on 5 values (mark 20%); the changes are 46% off; 2 of 2 go the right way. This missed our marks. A remanent value counts only the part of a film that is polar and switches.", "The steepest slope of a uniform reversal's energy against its polarisation, on the route where it's least, against the coercive fields along c of (111) HfO2 films with Ce, Y or Zr: 7.7 times as large on 5 values (mark 50%). This missed our marks. Films switch by nuclei and moving walls.", "Barriers have no measured values. Other dopants weren't checked, nor the effects of vacancies or strain.", "VASP's r²SCAN+rVV10 differs by 4% on 22 barriers (of 74 meV per formula unit on average).", "In undoped crystals, on 24 barriers (of 106 meV per formula unit on average), the differences from the RPA are 5% for r²SCAN+rVV10, 7% for r²SCAN, 5% for PBEsol, 9% for LDA and 12% for HSE06.", "The free path is searched twice, the second time harder, and the lower sound one is kept. ", "Our DFT code warns that the Berry phases' mesh is coarse, but 2×2×4 k-points changed 15 polarisations by 0.3% at most.", "Another quasi-random arrangement of the dopants changed 48 uniform barriers by 11% on average, and 37 meV per formula unit at most."], "doubts": ["Some of these results are doubtful; see the notes after them."], "starting_state": {"r²SCAN+rVV10": {"a_b_c_A": [5.198, 5.035, 5.019], "volume_per_cation_site_A3": 32.84, "by_element": {"Be": {"coordination": 3.6, "bond_A": 1.643, "bader_charge_e": 1.77}, "Hf": {"coordination": 6.4, "bond_A": 2.116, "bader_charge_e": 2.72}, "O": {"coordination": 3.0, "bond_A": 2.049, "bader_charge_e": -1.38}}, "mean_anion_shifts_from_fluorite_A": {"tetragonal_along_a": 0.311, "polar_along_c": 0.24, "antipolar_along_c": 0.215}}, "gap_eV": {"r²SCAN+rVV10": 4.59, "HSE06": 5.73}}, "uniform_reversal": {"by the tetragonal structure": {"motion": "The threefold oxygens go back through their fluorite sites, and the same layers end polar.", "no_band_to_a_reversed_state": "In r²SCAN+rVV10 the reversed state distorted past our own limits for counting it as that phase, or changed its variant. It ended 0.43 Å rms from the pure polar phase, with 9 atoms over 0.7 Å from its sites, and 38% of the way to the antipolar phase.", "r²SCAN+rVV10": {"tetragonal_minimum": "a distorted one, in which only 44% of the Hf and Zr that could have eight bonds keep them", "anions'_mean_travel_against_the_cations_A": 0.167, "effective_charge_of_an_anion_over_that_travel_e": -2.17, "images": {"charge_switched_uC_per_cm2": [0.0, 4.2, 8.2, 12.0, 19.3, 27.3, 33.6], "energy_meV_per_formula_unit": [0.0, 4.4, 10.2, 12.1, 4.3, -8.6, -14.0], "largest_force_left_eV_per_A": 0.05}}, "top": {"r²SCAN+rVV10": {"a_b_c_A": [5.174, 5.041, 5.024], "volume_per_cation_site_A3": 32.76, "by_element": {"Be": {"coordination": 3.6, "bond_A": 1.648, "bader_charge_e": 1.77}, "Hf": {"coordination": 6.3, "bond_A": 2.115, "bader_charge_e": 2.72}, "O": {"coordination": 2.9, "bond_A": 2.046, "bader_charge_e": -1.38}}, "mean_anion_shifts_from_fluorite_A": {"tetragonal_along_a": 0.286, "polar_along_c": 0.178, "antipolar_along_c": 0.123}}, "gap_eV": {"r²SCAN+rVV10": 4.69, "HSE06": 5.81}}}, "with the layers changing roles": {"motion": "The spacer layers turn polar as the polar ones turn into spacers. Halfway is the Pbcn structure, or the tetragonal one where the antipolar shift vanishes.", "no_band_to_a_reversed_state": "In r²SCAN+rVV10 the reversed state relaxed to a structure nearer to the tetragonal phase. It ended 0.41 Å rms from the pure tetragonal phase, with 7 atoms over 0.7 Å from its sites, and 22% of the way to the antipolar phase."}, "across the cation planes": {"motion": "The threefold oxygens go on through a plane of cations, by the Pbcm structure. That moves charge the opposite way to the other two routes.", "barrier_meV_per_formula_unit": {"r²SCAN+rVV10": 132.9, "r²SCAN": 138.7, "PBEsol": 132.2, "LDA": 133.1, "HSE06": 148.1}, "polarisation_uC_per_cm2": {"r²SCAN+rVV10": 74.4, "r²SCAN": 74.6, "PBEsol": 74.0, "LDA": 74.7}, "reversed_state's_energy_meV_per_formula_unit": {"r²SCAN+rVV10": 21.1, "r²SCAN": 19.3, "PBEsol": 19.0, "LDA": 20.8}, "no_field": "In r²SCAN+rVV10, r²SCAN, PBEsol and LDA the band takes another way, or is too irregular for one.", "r²SCAN+rVV10": {"anions'_mean_travel_against_the_cations_A": 0.797, "effective_charge_of_an_anion_over_that_travel_e": -2.01, "images": {"charge_switched_uC_per_cm2": [0.0, 4.1, 8.7, 14.2, 20.5, 27.7, 35.6, 44.3, 53.2, 58.9, 53.4, 60.2, 68.3, 73.2, 75.7, 79.2, 84.8, 91.9, 102.2, 111.1, 119.2, 126.1, 131.9, 136.8, 141.3, 145.1, 148.7], "energy_meV_per_formula_unit": [0.0, 5.7, 13.5, 29.1, 48.6, 70.0, 93.3, 106.2, 114.1, 109.2, 106.4, 108.8, 115.1, 128.7, 124.6, 125.0, 129.8, 132.8, 126.6, 113.6, 92.7, 78.7, 50.8, 50.1, 41.5, 37.5, 21.1], "largest_force_left_eV_per_A": 0.07}}, "top": {"r²SCAN+rVV10": {"a_b_c_A": [5.233, 4.947, 5.024], "volume_per_cation_site_A3": 32.52, "by_element": {"Be": {"coordination": 2.9, "bond_A": 1.569, "bader_charge_e": 1.76}, "Hf": {"coordination": 6.2, "bond_A": 2.108, "bader_charge_e": 2.71}, "O": {"coordination": 2.8, "bond_A": 2.029, "bader_charge_e": -1.38}}, "mean_anion_shifts_from_fluorite_A": {"tetragonal_along_a": 0.332, "polar_along_c": 0.715, "antipolar_along_c": 0.719}}, "gap_eV": {"r²SCAN+rVV10": 4.01, "HSE06": 5.11}}}}, "lowest_free_path_found": {"search": "PET-MAD relaxed 2 paths, towards 1 reversed state. The one that was kept, by its r²SCAN+rVV10 top, began as the route across the cation planes, taken by single rows of oxygen. It has 13 high summits in PET-MAD, of which r²SCAN+rVV10 refined 1.", "barrier_meV_per_formula_unit": {"r²SCAN+rVV10": 41.0, "r²SCAN": 40.3, "PBEsol": 39.2, "LDA": 40.6, "HSE06": 40.2}, "PET-MAD": {"deepest_well_on_the_way_under_both_polar_states_meV_per_formula_unit": 41}, "r²SCAN+rVV10": {"barrier_eV_per_cell": 1.31, "barrier_over_the_lowest_uniform_one": 0.31, "rows_of_oxygen_at_the_top": {"under a fifth of the way": 0, "on their way": 0, "over four fifths of the way": 8}}, "top": {"r²SCAN+rVV10": {"a_b_c_A": [5.2, 5.045, 5.024], "volume_per_cation_site_A3": 32.95, "by_element": {"Be": {"coordination": 2.7, "bond_A": 1.571, "bader_charge_e": 1.76}, "Hf": {"coordination": 6.5, "bond_A": 2.119, "bader_charge_e": 2.72}, "O": {"coordination": 3.0, "bond_A": 2.049, "bader_charge_e": -1.38}}, "mean_anion_shifts_from_fluorite_A": {"tetragonal_along_a": 0.23, "polar_along_c": 1.012, "antipolar_along_c": 1.007}}, "gap_eV": {"r²SCAN+rVV10": 4.06, "HSE06": 5.18}}}, "changes": {"from": "HfO2, stress-free", "the barrier to uniform reversal across the cation planes, in meV per formula unit": {"r²SCAN+rVV10": -34.8, "r²SCAN": -43.3, "PBEsol": -38.3, "LDA": -33.1, "HSE06": -52.0, "methods_agree_on_the_sign": "yes"}, "the barrier on the lowest free path found, in meV per formula unit": {"r²SCAN+rVV10": -19.9, "r²SCAN": -25.1, "PBEsol": -20.8, "LDA": -19.1, "methods_agree_on_the_sign": "yes"}, "the polarisation that reverses across the cation planes, in μC/cm²": {"r²SCAN+rVV10": 6.2, "r²SCAN": 5.3, "PBEsol": 6.3, "LDA": 7.3, "methods_agree_on_the_sign": "yes"}}, "r²SCAN+rVV10_structure_at_the_top_across_the_cation_planes": {"cell_A": [[10.466, 0.0, 0.0], [0.0, 9.893, 0.0], [0.0, 0.0, 10.049]], "fractional_positions": {"Be": "0.9209 0.0044 0.9652; 0.2081 0.4198 0.1652; 0.5565 0.4304 0.5498", "Hf": "0.0259 0.0105 0.4762; 0.9887 0.2373 0.2122; 0.9922 0.2273 0.7337; 0.0209 0.5149 0.9834; 0.0184 0.5149 0.4745; 0.9926 0.7414 0.2298; 0.9844 0.7473 0.7262; 0.2414 0.0324 0.2133; 0.2365 0.0107 0.7152; 0.2682 0.2410 0.9517; 0.2713 0.2562 0.4666; 0.2332 0.5125 0.7104; 0.2697 0.7216 0.9798; 0.2491 0.7385 0.4676; 0.5196 0.0370 0.9757; 0.5169 0.0110 0.4603; 0.4860 0.2556 0.2249; 0.4828 0.2378 0.7172; 0.5207 0.5109 0.9817; 0.5004 0.7480 0.2253; 0.4939 0.7203 0.7146; 0.7418 0.0184 0.2170; 0.7297 0.0086 0.7060; 0.7726 0.2482 0.9586; 0.7756 0.2416 0.4593; 0.7370 0.5166 0.2090; 0.7433 0.5121 0.7144; 0.7743 0.7440 0.9600; 0.7656 0.7340 0.4620", "O": "0.1404 0.1539 0.0964; 0.1285 0.1545 0.3475; 0.1286 0.1605 0.5943; 0.1350 0.1368 0.8438; 0.0625 0.4226 0.1939; 0.1998 0.4359 0.5034; 0.0567 0.4158 0.7191; 0.2086 0.4279 0.9987; 0.1194 0.6718 0.0950; 0.1259 0.6441 0.3520; 0.1192 0.6583 0.6053; 0.1267 0.6391 0.8503; 0.0963 0.9088 0.2694; 0.2102 0.9238 0.5138; 0.0553 0.9288 0.6982; 0.3814 0.1285 0.0922; 0.3783 0.1059 0.3424; 0.3777 0.1014 0.5903; 0.3806 0.0968 0.8422; 0.3057 0.3401 0.2492; 0.4534 0.3353 0.4939; 0.3041 0.3245 0.7381; 0.4549 0.3248 0.9511; 0.3948 0.6188 0.0983; 0.3615 0.6306 0.5912; 0.3805 0.5935 0.8446; 0.4237 0.8152 0.4087; 0.3081 0.8447 0.8195; 0.3338 0.8674 0.1172; 0.6281 0.1621 0.0914; 0.6268 0.1530 0.3436; 0.6242 0.1486 0.5890; 0.6261 0.1427 0.8393; 0.5546 0.4358 0.2066; 0.7018 0.4164 0.5196; 0.5579 0.4254 0.7166; 0.7037 0.4294 0.0058; 0.6336 0.6666 0.0893; 0.6354 0.6510 0.3339; 0.6305 0.6546 0.5926; 0.6276 0.6387 0.8449; 0.5625 0.9352 0.2338; 0.6900 0.9195 0.4920; 0.5469 0.9120 0.7125; 0.6699 0.9145 0.9902; 0.8760 0.0965 0.0880; 0.8830 0.0912 0.3439; 0.8763 0.1092 0.5950; 0.8681 0.0853 0.8454; 0.8065 0.3241 0.2425; 0.9510 0.3293 0.4560; 0.8087 0.3245 0.7607; 0.9539 0.3201 0.9788; 0.8786 0.6127 0.0916; 0.8810 0.5939 0.3401; 0.8777 0.6046 0.5935; 0.8815 0.5958 0.8459; 0.8160 0.8355 0.2384; 0.9433 0.8267 0.4794; 0.8006 0.8229 0.7453; 0.9421 0.8515 0.9690"}}, "notes_on_the_results": {"doubts": ["The cell that is listed as the polar phase is strongly distorted, and lies 26% of the way to the tetragonal phase. The other energies count from it.", "Of two searches for the stress-free polar phase, before any neutral vacancy was added, the less distorted cell was kept, which lay 26% of the way to another phase or variant. The other, at 36%, was 3 meV per formula unit lower in r²SCAN+rVV10.", "On the route across the cation planes, in r²SCAN+rVV10, r²SCAN, PBEsol and LDA, an atom ends on another site than its own, as when it fills a vacancy. That hop is part of the route's energies and of the charge that it moves."]}, "run_times": ["tighter r²SCAN+rVV10 relaxations of the phases in our DFT code, 12 runs (93 atoms): 75 to 417 s each on 8 vCPUs (AMD EPYC, AMD EPYC 9755, Intel Xeon).", "one route's r²SCAN+rVV10 relaxations and elastic bands in our DFT code, with starts and steps from PET-MAD, 3 runs (93 atoms): 992 to 3,846 s each on 8 vCPUs (Intel Xeon).", "a search for paths with PET-MAD, and its r²SCAN+rVV10 saddles in our DFT code, 2 runs (93 atoms): 882 to 2,259 s each on 16 vCPUs (AMD EPYC, AMD EPYC 9755).", "r²SCAN+rVV10 single points in our DFT code, with a search for lower electronic states and Bader charges (93 atoms): 1,756 s on 16 vCPUs (Intel Xeon).", "the phases, bands and saddle relaxed again in r²SCAN, in our DFT code, with steps from PET-MAD (93 atoms): 1,266 s on 8 vCPUs (AMD EPYC).", "tighter r²SCAN relaxations of the phases in our DFT code (93 atoms): 244 s on 8 vCPUs (AMD EPYC).", "r²SCAN single points in our DFT code, with a search for lower electronic states (93 atoms): 337 s on 16 vCPUs (Intel Xeon).", "the phases, bands and saddle relaxed again in PBEsol, in our DFT code, with steps from PET-MAD (93 atoms): 1,454 s on 8 vCPUs (Intel Xeon).", "tighter PBEsol relaxations of the phases in our DFT code (93 atoms): 229 s on 8 vCPUs (Intel Xeon).", "PBEsol single points in our DFT code, with a search for lower electronic states (93 atoms): 124 s on 16 vCPUs (Intel Xeon).", "the phases, bands and saddle relaxed again in LDA, in our DFT code, with steps from PET-MAD (93 atoms): 1,562 s on 8 vCPUs (Intel Xeon).", "tighter LDA relaxations of the phases in our DFT code (93 atoms): 143 s on 8 vCPUs (AMD EPYC).", "LDA single points in our DFT code, with a search for lower electronic states (93 atoms): 107 s on 16 vCPUs (AMD EPYC).", "HSE06 single points in our DFT code, with a search for lower electronic states (93 atoms): 60 s on one H100.", "r²SCAN+rVV10 single points in our DFT code, with a search for lower electronic states and Berry phases (93 atoms): 1,620 s on 16 vCPUs (AMD EPYC 9755).", "r²SCAN single points in our DFT code, with a search for lower electronic states and Berry phases (93 atoms): 1,228 s on 16 vCPUs (Intel Xeon).", "PBEsol single points in our DFT code, with a search for lower electronic states and Berry phases (93 atoms): 324 s on 16 vCPUs (Intel Xeon).", "LDA single points in our DFT code, with a search for lower electronic states and Berry phases (93 atoms): 192 s on 16 vCPUs (AMD EPYC).", "r²SCAN+rVV10 single points in our DFT code, with a search for lower electronic states, 2 runs (93 atoms): 251 to 266 s each on 16 vCPUs (AMD EPYC 9755)."]}